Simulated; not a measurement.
{"formula": "RbAsF6", "space_group": "R-3m", "property": "band gap", "method": {"name": "HSE06, without phonons or spin–orbit coupling, but for the values that name the coupling", "program": "dft"}, "notes": ["Coordinates of k are in the reciprocal axes of the conventional cell."], "caution": "The crystal's structure or ground state is in some doubt; see the notes after the results.", "values": {"band_gap_eV": 8.18, "gap_type": "indirect", "valence_top_at": "zone-boundary point k = (0, 0, 1.5)", "conduction_bottom_at": "Γ", "least_direct_gap_eV": 8.28, "least_direct_gap_at": "Γ", "band_gap_with_spin_orbit_eV": 8.17}, "structure": {"cell": {"a": 5.432, "c": 14.852}, "sites": [["Rb", "3a", 0, 0, 0], ["As", "3b", 0, 0, 0.5], ["F", "18h", 0.1509, 0.8491, 0.4322]], "relaxed_in": "r²SCAN", "starting_structure": "a calculated one from the Alexandria database"}, "ground_state": {"method": "r²SCAN", "program": "dft", "energy_above_hull_meV_per_atom": 14, "band_gap_eV": 6.59, "magnetic_order": "none"}, "notes_on_the_results": {"notes": ["The gap with spin–orbit coupling is HSE06's, less the 0.01 eV that the coupling takes from the gap in r²SCAN on this structure.", "The remaining notes are on the crystal's structure and ground state.", "The crystal lies 14 meV per atom above another structure of this formula, one from the Materials Project in space group R-3."], "on_the_method": {"known_error": "In our tests on 19 halides to which it gave over 6 eV, HSE06 was 2 eV narrower than the measured gap on average."}}, "run_times": {"this_property": ["HSE06 single point with band energies (8 atoms, 50 k-points, bands at 2 k-points): 12 s on 16 vCPUs (Intel Xeon).", "r²SCAN+SOC single point with band energies (8 atoms, 108 k-points, with a search for the band edges over many further k-points): 12 s on 16 vCPUs (Intel Xeon).", "Together these used 6.4 vCPU-minutes.", "Of these, the runs added for a study of the band edges with spin–orbit coupling (methods run: r²SCAN+SOC) used 3.2 vCPU-minutes.", "A calculation may also rest on runs that weren't added for it."]}}